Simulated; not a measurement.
{"formula": "LaVAs3", "space_group": "Pbcm", "property": "orbital make-up of the electronic states", "method": {"name": "r²SCAN, with Löwdin's projections of the states", "program": "our DFT code", "known_error": "In our tests on 61 crystals, our DFT code and VASP agreed within 0.05 eV on a centre and 1 point on a share nine times in ten, but another choice of orbitals often changes a share by 10 to 60% of itself, and typically moves a centre by 0.1 eV, or by 0.3 for an early metal's d and 0.7 for a metal's p."}, "notes": ["Our DFT code projects the states on free atoms' orbitals, made orthogonal by Löwdin's method, and our own script averages over energy, so counts and shares are approximate.", "A shell's centre is the mean energy of the middle 80% of its filled states, over all its element's atoms, and its marks are the means around their 10% and 90% points. Its count includes its share of the bonds, so a formally empty shell has one too.", "Energies are from the Fermi level, and states are counted down to −12 eV, or −17 for La 5d, V 3d, As 4s and As 4p. A shell may have gaps between its marks, so its centre is a mean and needn't be a level. Weight in a distant band can pull a mark far out, and the centre too.", "Densities of states are of both spins, and are converged to about 5%, except beside narrow peaks and in dips. Those at the Fermi level are averaged over about 0.1 eV, so beside a steep edge they take in its tail.", "The rest of the states lies in shells that aren't named, such as most elements' outer s, or in no orbital, as between the atoms. Most metals' empty p shells aren't projected on, so their neighbours' counts and shares take in part of that weight.", "The d shell of La is wide enough to take in part of the neighbours' states, so its weight in the filled states and at the Fermi level can be too high.", "The f shell of La is empty in the free atom, so its count is mixed in from other states, and its weight in the filled states and at the Fermi level depends much on the projection.", "The remaining notes are on the crystal's structure and ground state.", "r²SCAN can give a metal moments that are too large, or that the real one lacks, and can choose the wrong order."], "caution": "The crystal's structure or ground state is in some doubt; see the notes after the results.", "structure": {"cell": {"a": 12.844, "b": 5.754, "c": 5.682}, "sites": [["La", "4d", 0.1888, 0.0034, 0.25], ["V", "4c", 0.5789, 0.25, 0], ["As", "4c", 0.999, 0.25, 0], ["As", "4d", 0.2931, 0.5093, 0.25], ["As", "4d", 0.4289, 0.1092, 0.25]], "relaxed_in": "r²SCAN", "starting_structure": "a calculated one from the Alexandria database"}, "values": {"filled_shells": {"La 5d": {"electrons_per_atom": 2.1, "centre_eV": null, "lower_mark_eV": null, "upper_mark_eV": -0.9}, "La 4f": {"electrons_per_atom": 0.2, "centre_eV": -1.92, "lower_mark_eV": -5.9, "upper_mark_eV": -0.3}, "V 3d": {"electrons_per_atom": 3.9, "centre_eV": -1.97, "lower_mark_eV": -5.1, "upper_mark_eV": -0.4}, "As 4s": {"electrons_per_atom": 1.6, "centre_eV": -10.85, "lower_mark_eV": -12.3, "upper_mark_eV": -7.4}, "As 4p": {"electrons_per_atom": 3.5, "centre_eV": -3.01, "lower_mark_eV": -5.5, "upper_mark_eV": -1.2}}, "states_at_the_fermi_level_per_eV_per_atom": 0.36, "mean_states_per_eV_per_atom_in_ranges_from_the_fermi_level": {"−1.5 to 0 eV": 0.48, "−0.3 to 0 eV": 0.45, "0 to 0.3 eV": 0.38, "0 to 1.5 eV": 0.56}, "shares_at_the_fermi_level_percent": {"V 3d": 46, "As 4p": 33, "La 5d": 11, "La 4f": 4, "As 4s": 3, "the rest": 3}, "states_at_the_fermi_level_per_eV_per_atom_of_its_element": {"La 5d": 0.2, "La 4f": 0.069, "V 3d": 0.82, "As 4s": 0.02, "As 4p": 0.2}}, "ground_state": {"method": "r²SCAN", "program": "our DFT code", "energy_above_hull_meV_per_atom": 70, "magnetic_order": "antiferromagnetic"}, "notes_on_the_results": {"notes": ["Part of La 5d lies far down, among the s bands, which pull its lower mark down to −10.3 eV, and can pull its centre too, which comes out at −3.24 eV, so neither is given as a value.", "Within 1.5 eV of the Fermi level the density of states, per eV and atom and averaged over about 0.1 eV, is highest (0.90) at the lower end of that range. Within 1.5 eV of the Fermi level it is lowest (0.26) at −0.65 eV.", "The remaining notes are on the crystal's structure and ground state.", "Against the structure on which the magnetic orders were first compared, the lowest one's relaxation strains the crystal by up to 3.7% and shifts atoms by up to 0.04 Å."]}, "run_times": {"this_property": ["Our DFT code, r²SCAN single point with density of states (20 atoms, 108 k-points, 720-point k-mesh for the density of states, spin-polarised): 8.7 min on 16 vCPUs (Intel Xeon)."]}}